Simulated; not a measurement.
{"material": "amorphous Si₆₆Ca₃₄ oxynitride with 26% N", "nominal_atomic_percent": {"Ca": 13.77, "N": 15.47, "O": 44.03, "Si": 26.73}, "how_its_cells_were_made": "The learned potential PET-MAD-S 1.6 cooled 6 melts of about 103 atoms (starting temperature 3500 to 4200 K) at 78 to 92 K/ps, with its pressure corrected to DFT's, to 45% of their starting temperature, and then to 300 K in a few ps. VASP, in r²SCAN+rVV10 without spin, then relaxed each glass's atoms and volume at 0 K. Springs kept the hot anions from pairing. So fast a quench leaves more disorder than a real glass has, and the composition may really crystallise or unmix.", "cell": "Number 6 of 6. One cell's values scatter about the glass's.", "atoms_in_the_cell": {"Ca": 14, "N": 16, "O": 44, "Si": 27}, "structure": {"method": "A learned potential's quench, last relaxed in r²SCAN+rVV10 by our DFT code.", "cubic_cell_side_angstrom": 10.933, "positions_angstrom": {"Ca": [[1.89, 8.14, 3.53], [4.08, 6.19, 9.37], [9.2, 2.83, 10.92], [6.19, 9.21, 9.05], [5.07, 10.01, 5.17], [8.08, 6.54, 9.47], [1.14, 2.92, 2.3], [5.7, 7.01, 3.41], [9.76, 6.95, 2.07], [4.84, 3.0, 4.0], [4.28, 0.05, 2.06], [2.5, 9.5, 8.64], [5.36, 1.68, 7.87], [0.11, 4.34, 8.27]], "N": [[7.6, 1.15, 0.98], [6.2, 5.05, 8.48], [0.58, 0.46, 8.63], [9.03, 10.87, 2.52], [7.88, 9.39, 0.16], [0.21, 9.18, 1.82], [7.1, 7.45, 7.45], [6.43, 2.87, 10.04], [5.38, 8.81, 1.65], [1.26, 8.47, 10.23], [0.46, 5.53, 6.23], [0.85, 2.65, 10.62], [9.96, 0.38, 10.61], [7.39, 2.63, 7.58], [8.63, 9.46, 6.1], [1.77, 1.29, 5.66]], "O": [[3.0, 1.79, 3.25], [10.67, 9.35, 4.26], [4.11, 9.11, 7.06], [7.57, 7.3, 2.05], [5.06, 2.04, 0.95], [3.62, 7.63, 4.87], [10.73, 3.71, 4.13], [4.15, 2.61, 6.14], [8.31, 2.51, 3.32], [5.62, 0.31, 9.9], [6.35, 7.34, 10.56], [10.91, 6.73, 8.47], [4.91, 4.79, 0.34], [6.48, 8.35, 4.94], [9.93, 3.9, 1.73], [4.46, 4.98, 2.92], [8.62, 0.16, 8.22], [3.52, 6.75, 1.08], [0.96, 5.99, 3.51], [10.72, 0.0, 6.37], [10.23, 2.4, 7.11], [2.84, 9.15, 1.4], [2.57, 4.21, 1.08], [6.25, 0.83, 3.41], [2.02, 4.99, 9.51], [1.73, 0.08, 0.21], [4.57, 6.43, 7.04], [8.41, 1.21, 5.7], [9.89, 8.97, 8.98], [6.37, 10.79, 6.9], [8.81, 4.09, 5.89], [9.89, 6.93, 10.79], [1.7, 2.74, 7.52], [2.31, 7.34, 7.38], [8.71, 6.88, 5.36], [2.2, 3.95, 4.98], [3.6, 2.95, 9.91], [6.56, 5.42, 5.59], [2.97, 10.27, 4.01], [0.29, 8.37, 6.43], [8.44, 5.07, 3.59], [4.05, 8.49, 10.02], [8.73, 4.28, 9.3], [0.68, 0.64, 3.21]], "Si": [[7.24, 3.78, 8.76], [0.67, 1.01, 10.29], [10.28, 9.51, 5.82], [2.55, 2.76, 6.1], [7.72, 1.08, 2.75], [6.17, 6.06, 7.15], [8.16, 5.37, 5.18], [8.69, 10.68, 0.77], [9.95, 10.59, 9.01], [3.67, 7.66, 6.46], [7.97, 10.91, 6.71], [2.11, 0.7, 4.1], [3.82, 5.21, 1.5], [9.35, 3.76, 3.21], [6.87, 8.24, 0.91], [0.73, 6.93, 7.02], [10.77, 7.77, 9.77], [8.68, 2.59, 6.57], [7.67, 8.06, 5.98], [10.57, 10.29, 2.92], [4.09, 8.29, 0.7], [1.37, 9.41, 0.65], [0.61, 1.31, 7.03], [0.86, 4.93, 4.74], [4.96, 3.27, 10.76], [6.3, 1.35, 10.88], [2.17, 3.69, 10.4]]}}, "density": {"method": "The volume that VASP's r²SCAN+rVV10 gave after the learned potential's quench.", "known_error": "It was 4% from the measured density (root mean square) in 45 oxide glasses and dense films.", "g_per_cm3": 2.86}, "thermal_conductivity": {"method": "Calculated by the harmonic theory of Allen and Feldman, in r²SCAN+rVV10 without spin, by our plane-wave PAW DFT code. That relaxed the cell's atoms again at its volume, to 0.003 eV/Å, and found its force constants by perturbation theory, at 500 eV and Γ. They were interpolated to 4×4×4 wavevectors, with the long-ranged forces of the Born charges. A mode's diffusivity sums its couplings to the others by the heat flux, and we gave that sum's delta function a Gaussian's standard deviation of 1.4 meV, which is four spacings of the lower half of the modes. The modes have Bose–Einstein statistics, and the structure is frozen at every temperature. Anharmonicity, the long free paths of sound waves, any electrons' heat and a film's interfaces are left out.", "known_error": "It usually reads low, and it failed its check on films. For about 55 bulk oxide glasses at room temperature, it gave a median 0.8 of the measured value, and 0.65 to 1.1 for eight in ten. About a quarter of those were measured as diffusivities, which we multiplied by our own heat capacities. For 19 oxide and nitride films the median was 0.8 too, but that range was 0.5 to 1.6, and it predicted the changes between one laboratory's films no better than assuming none. In–Zn and In–Ga–Zn oxides read 0.45 to 0.75, and no oxide of Hf or Zr could be checked. Other temperatures are nearly unchecked, and the cold values can be much lower still, as Si₃N₄'s was at 100 K.", "at_300_k_w_per_m_k": 0.909, "along_x_y_and_z_at_300_k_w_per_m_k": [0.893, 1.01, 0.828], "by_temperature_w_per_m_k": {"100 K": 0.455, "150 K": 0.635, "200 K": 0.758, "250 K": 0.845, "300 K": 0.909, "400 K": 0.994, "500 K": 1.05, "600 K": 1.08}}, "dielectric_response": {"method": "Perturbation theory in r²SCAN+rVV10 by our DFT code, on a shifted 2×2×2 mesh, with the ions' part from the harmonic modes at Γ. One soft mode can dominate that part in a cell.", "known_error": "These weren't themselves checked against measurements. In 356 oxide cells both constants were a median 2% above those of a method in VASP, whose static constant erred by about 25% against measured oxides. That one was 1.6 to 1.8 times too high for five of nine films with much La or Zr, and only 0.4 to 0.6 of the four highest measured constants, those of Nb₂O₅, SrTa₂O₆, LaLuO₃ and a bismuth borate.", "electronic_dielectric_constant": 2.98, "static_dielectric_constant": 9.13, "mean_born_charges_e": {"Ca": 2.39, "N": -2.19, "O": -1.87, "Si": 3.11}}, "run_times": ["r²SCAN+rVV10 relaxation, perturbation theory with a field and Allen–Feldman sums in our DFT code (101 atoms): 467 s on 16 vCPUs (AMD EPYC)."]}